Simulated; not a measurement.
{"formula": "Na3PaNp2N6", "space_group": "C2/m", "property": "relaxed structure and formation energy", "method": {"name": "r²SCAN", "program": "dft", "known_error": "On compounds of Pa to Cm in our tests, with or without rVV10, it missed over 50 measured formation enthalpies by 0.07 to 0.08 eV per atom and 147 volumes by 2.2% on average."}, "notes": ["A learned potential took the relaxation's first steps, and DFT finished it. No distortion of lower symmetry was looked for, except any that an order of spins or orbitals brings, so the crystal may be unstable against one.", "The values with spin–orbit coupling rest on a further run, with no atom moved and the spins started along c. All the others leave it out. With Pa to Cm we haven't tested the coupling's effect on the formation energy against measurement, and it can differ much between functionals and between programs.", "The hull is built from a list of measured and predicted phases of these elements, in the same method. Most of those were relaxed by a learned potential and then loosely by DFT, which in a few left the potential's cell as it was.", "In our tests the cohesive energies of Th to Cm missed by up to 1 eV per atom.", "A label such as Na1 counts that element's sites, in the structure's order.", "The formation energy is relative to bcc Na, tetragonal Pa, α-Np and N₂ molecules.", "Our list of phases has no other structure of this formula, so none was compared.", "Few compounds of Pa have been made, so a missing competing phase is likelier than usual.", "A partly filled 5f shell has several states in r²SCAN, and a calculation can end in one that is up to 0.1 eV per atom above the lowest, with another gap and another ranking of the magnetic orders.", "The moments on neptunium are the spins alone, without the orbital moment, which opposes the spin and is usually as large or larger. The real moments on neptunium, and their order, may be quite different, or they may vanish.", "Protactinium and neptunium have no stable isotopes, so this crystal is radioactive.", "With spin–orbit coupling a gap in r²SCAN is usually too narrow, so it needn't be nearer the real one than the gap without.", "r²SCAN can choose the wrong magnetic order, or give one to a crystal that really has none."], "caution": "Some of these results are doubtful; see the notes after them.", "structure": {"cell": {"a": 14.554, "b": 3.627, "c": 7.111, "beta": 102.93}, "sites": [["Na", "2a", 0, 0, 0], ["Na", "4i", 0.3291, 0, 0.663], ["Pa", "2c", 0, 0, 0.5], ["Np", "4i", 0.3314, 0, 0.1674], ["N", "4i", 0.1491, 0, 0.6094], ["N", "4i", 0.1891, 0, 0.0667], ["N", "4i", 0.4777, 0, 0.2718]], "relaxed_in": "r²SCAN", "before_relaxation": {"source": "a calculated one from the Alexandria database", "space_group": "C2/m", "cell": {"a": 15.218, "b": 3.525, "c": 6.977, "beta": 102.44}, "sites": [["Na", "2a", 0, 0, 0], ["Na", "4i", 0.3301, 0, 0.666], ["Pa", "2c", 0, 0, 0.5], ["Np", "4i", 0.3323, 0, 0.1644], ["N", "4i", 0.1534, 0, 0.6257], ["N", "4i", 0.1833, 0, 0.045], ["N", "4i", 0.4822, 0, 0.2826]]}}, "values": {"formation_energy_eV_per_atom": -1.225, "energy_above_hull_meV_per_atom": null, "cohesive_energy_eV_per_atom": 5.15, "band_gap_eV": 0.97, "gap_is_direct": false, "least_direct_gap_eV": 0.98, "density_g_per_cm3": 7.79, "volume_Å3_per_atom": 15.24, "magnetic_order": "ferromagnetic", "kind_of_order_is_decided_in_this_method": false, "net_moment_μB_per_formula_unit": 4.0, "formation_energy_with_spin_orbit_eV_per_atom": -1.249, "band_gap_with_spin_orbit_eV": 0.78, "dimensions_of_bonding": 3, "is_polar": false, "nearest_neighbours_Å": {"Np–N": 2.03, "Pa–N": 2.14, "Na–N": 2.56}, "neighbours": {"Na1 and Na2": "6 N at 2.56 to 2.75 Å [NaN₆ octahedron, angles 81 to 100°]", "Pa": "6 N (2 at 2.14 and 4 at 2.41 Å, the nearest two 180° apart), 6 Na (4 at 3.48 and 2 at 3.56 Å), 4 Np at 3.51 Å and 2 Pa at 3.63 Å [PaN₆ octahedron, uneven bonds, angles 77 to 103°]", "Np": "6 N (2 at 2.03 to 2.09 and 4 at 2.38 to 2.43 Å, the nearest two 180° apart), 6 Na at 3.39 to 3.58 Å, 4 Np (2 at 3.47 and 2 at 3.63 Å) and 2 Pa at 3.51 Å [NpN₆ octahedron, uneven bonds, angles 78 to 102°]", "N1": "1 Pa at 2.14 Å, 2 Np at 2.38 Å and 3 Na (1 at 2.56 and 2 at 2.72 Å)", "N2": "3 Np (1 at 2.03 and 2 at 2.43 Å) and 3 Na (1 at 2.69 and 2 at 2.70 Å)", "N3": "1 Np at 2.09 Å, 2 Pa at 2.41 Å and 3 Na (2 at 2.72 and 1 at 2.75 Å)"}, "shortest_distances_of_other_pairs_Å": {"Na–Na": 3.4}, "lowest_mixture_of_other_formulas": null, "energy_above_that_mixture_meV_per_atom": null}, "notes_on_the_results": {"notes": ["Another state ties with parallel spins, which are shown by convention.", "Through its 6 N, Na1 shares edges with 6 Na, 2 Pa and 4 Np, and corners with 4 Pa and 2 Np. Through its 6 N, Na2 shares edges with 6 Na, 2 Pa and 4 Np, and corners with 1 Pa and 5 Np. Through its 6 N, Pa shares edges with 6 Na, 2 Pa and 4 Np, and corners with 6 Na. Through its 6 N, Np shares edges with 6 Na, 2 Pa and 4 Np, and corners with 6 Na.", "The magnetic order is undecided, since the lowest states are too close to rank with confidence.", "The gap depends on the order: in r²SCAN and on the same k-points, another state, with opposed spins and no net moment, has a gap that is 0.12 eV wider.", "The band gap is indirect, from a point near k = (0.98, 0.36, −0.49) to the zone-boundary point k = (0, 0, 0.5). Both edges of the gap belong to the majority spin. The least direct gap within one spin lies at a point near k = (0.75, 0.35, −0.47). r²SCAN puts the filled 5f levels of neptunium too high and the empty ones too low, so the real gap may be much wider than r²SCAN's. Here k is in the reciprocal axes of the conventional cell.", "Spin–orbit coupling changes the gap by at most a third, and on average narrows the direct gaps by under a third of the least one, so the bands are taken not to be inverted by it.", "A run with spin–orbit coupling can settle in several states, so it was started both afresh and from the saved density of a run without the coupling. The start from the density gives the values with the coupling, since it ended 62 meV per Np atom below the fresh start, which had a gap of 0.39 eV. These starts can't rule out a still lower state. Each run that read the density was on the DFT code, and its time includes a repeat of the run that saved it."]}, "run_times": {"relaxation_and_ground_state": ["The learned potential PET-OMat, first guess at the structure, which DFT may not use (12 atoms): 17 s on 4 vCPUs (AMD EPYC).", "r²SCAN single point, 2 runs (12 atoms): 33 s (200 k-points, light settings) and 68 s (60 k-points, spin-polarised) on 4 vCPUs (Intel Xeon).", "r²SCAN single point, 50 runs (spin-polarised): from 21 s (12 atoms, 200 k-points, light settings) to 8.9 min (48 atoms, 50 k-points, light settings) on 16 vCPUs, summing to 2.0 h.", "r²SCAN relaxation, 5 runs (spin-polarised): from 4.2 min (12 atoms, 288 k-points, 8 steps) to 9.8 min (24 atoms, 54 k-points, 12 steps) on 16 vCPUs (Intel Xeon), summing to 30 min.", "r²SCAN single point with band energies, 4 runs (12 atoms, spin-polarised): from 31 s (288 k-points, bands at 52 k-points) to 79 s (288 k-points, bands at 30 k-points) on 16 vCPUs, summing to 3.7 min.", "r²SCAN+SOC single point with band energies, 2 runs (12 atoms, 80 k-points): 78 s (bands at 21 k-points) and 8.5 min (with a search for the band edges over many further k-points) on 16 vCPUs.", "r²SCAN+SOC single point with band energies, 2 runs (12 atoms, 80 k-points): 6.7 min (bands at 21 k-points) and 22 min (with a search for the band edges over many further k-points) on 4 vCPUs (Intel Xeon).", "Together these used 46 vCPU-hours."]}}